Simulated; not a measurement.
{"formula": "Y4GeBi2Se", "space_group": "P2/m", "property": "Bader charges", "method": {"name": "r²SCAN+rVV10, with Bader's analysis of the density", "program": "our DFT code", "known_error": "In our tests on over 100 crystals, our DFT code's and VASP's mean charges of an element differed by 0.01 e in the median, and by about 0.3 e at most, in perchlorates, where our DFT code's match a calculation with all the electrons."}, "notes": ["Sites are numbered by element in the order of the structure's list, and are given only where an element's atoms differ by 0.05 e or more.", "A Bader charge is not an oxidation state: in a salt it's usually smaller, and in an alloy it also counts how the atoms share the space.", "Our own script averages the atoms' charges, and gives any maximum of the density on a bond between two like atoms of a non-metal or metalloid to those atoms.", "Electrons between the atoms, as in an electride, count as an atom's unless the density has a maximum there.", "The values leave out spin–orbit coupling."], "structure": {"cell": {"a": 7.381, "b": 4.275, "c": 7.46, "beta": 109.18}, "sites": [["Y", "2m", 0.2463, 0, 0.7671], ["Y", "2n", 0.2372, 0.5, 0.2286], ["Ge", "1a", 0, 0, 0], ["Bi", "1f", 0, 0.5, 0.5], ["Bi", "1g", 0.5, 0, 0.5], ["Se", "1e", 0.5, 0.5, 0]], "relaxed_in": "r²SCAN+rVV10", "starting_structure": "a calculated one from the Alexandria database"}, "values": {"mean_charges_e": {"Y": 1.72, "Ge": -2.07, "Bi": -1.65, "Se": -1.51}, "charges_of_unlike_sites_e": {"Bi1": -1.68, "Bi2": -1.62}, "mean_basin_volumes_Å3": {"Y": 16.8, "Ge": 36.5, "Bi": 42.3, "Se": 34.0}}, "ground_state": {"method": "r²SCAN+rVV10", "program": "our DFT code", "energy_above_hull_meV_per_atom": 43, "magnetic_order": "none"}, "run_times": {"this_property": ["Our DFT code, r²SCAN+rVV10 single point with Bader charges (8 atoms, 384 k-points): 15 s on 16 vCPUs (AMD EPYC)."]}}